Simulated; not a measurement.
{"property": "capture of carriers at a defect's level", "host": "β-Si₃N₄", "formula": "Si3N4", "space_group": "P6_3/m", "defect": "Mg on a site of Si next to Mg on a site of Si", "symbol": "Mg_Si–Mg_Si", "level": "(-2/-3)", "series": ["Capture at the levels of Mg_Si–Mg_Si in β-Si₃N₄", "Capture at the (-2/-3) level of Mg_Si in β-Si₃N₄, alone and with a neighbouring defect"], "method": "Every value is calculated by DFT, and not measured, in our plane-wave PAW DFT code. Each is under its method's name: the screened hybrid HSE06; DD-r²SCAN, which is r²SCAN with a share of 1/ε∞ = 0.248 of unscreened exact exchange; the middle-range hybrid HISS; or plain r²SCAN, whose gap is too narrow. The cell has 168 sites, on r²SCAN's lattice, with one mean-value k-point and smooth cutoffs centred on 480 eV (HSE06 and HISS) and 510 eV (DD-r²SCAN and r²SCAN). Each charge's start came from a search of many sites, shapes and spins in r²SCAN and HSE06, on an earlier build. HSE06 relaxed those starts. To find two states that a downhill path joins, one charge's structure is then given the other charge and relaxed. Each method relaxed both states at those spins, and followed each along the line through the minima, with closed shells kept unpolarised. Lower electronic states were searched for at both minima's structures, and not at the other points. The points take a looser SCF tolerance than the default, which moved a test's energy by under 0.2 meV. Where the carrier leaves its orbital on the defect, the difference of the two curves is extended as a straight line. Levels have Kumagai and Oba's correction (Phys. Rev. B 89, 195205), and count from that method's own band edges. The ions beyond the cell are added, as a second vibration that a point charge displaces, to the relaxation energies, Huang–Rhys factors, light, barriers and cross-sections. Cross-sections follow Alkauskas, Yan and Van de Walle (Phys. Rev. B 90, 075202), on each method's anharmonic curves. All take HSE06's electron–phonon coupling with the bands within 26 meV of the edge, uncorrected for the cell's charge, and a point charge's Sommerfeld factor at HSE06's harmonic mean mass. That analysis is by our own code. There is no spin–orbit coupling, dispersion term, vibrational entropy or narrowing of the gap by vibrations.", "lab_check": {"result": "This kind missed most of the marks that were set before it was compared with measurements. Only its levels passed. The figures are HSE06's, mostly for Si, Ge and GaN, and no gate oxide or silicon nitride was checked.", "levels": "Passed in HSE06 and DD-r²SCAN, and missed in the other two. 55 of 57 were found, and missed by 0.13 eV on average (10% of the gap), and by up to 0.67. DD-r²SCAN's missed by 0.13, HISS's by 0.18 and r²SCAN's by 0.28. Differences within a host missed by 0.14 eV, which is 90% of their mean size, though those over 0.2 eV had the right sign in 93% of pairs. The only three in oxides (Ga₂O₃ and ZnO) were all about 0.4 eV too shallow (34 to 71% of their depth). HSE06's gaps of GaN and AlN are 8% too narrow, and the other hybrids' 5 to 16% too wide. Oxides' gaps may be further off.", "relaxation_energies": "Missed. 20 were too large by 0.17 eV on average (53% of the measured mean), as an offset and not a factor, and the other hybrids' were larger still. In GaN about 0.07 eV of that comes from how the measured ones are defined. Changes within a host were good to 28%, and those over 0.1 eV had the right sign in 96% of pairs. Ten phonon energies were 37% too low, largely as they leave out the ions beyond the cell.", "light": "Missed. All 16 energies were too low, by 0.45 eV on average (17%; DD-r²SCAN's missed by 12% and HISS's by 11%) and by up to 1.3 in ZnO, though changes over 0.2 eV within a host all had the right sign. Ten widths in GaN were within 11% on average, but their order was unreliable.", "cross_sections": "Missed badly. 30 of 44 got a value. The 16 that release under three times their relaxation energy were off by a median factor of 10, and by up to 10⁵. The other 14 were off by a median factor of about 6,000, and by up to 10¹⁰ or more, nearly all too low, as were all 7 at attractive centres.", "barriers": "Missed. The cross-sections' own had a value for only 11, which missed by 0.02 eV on average, or as much as their size. Of the 16 classical barriers on the curves, 8 were under 0.1 eV, and the rest were 0.12 to 2.3 eV. So a high barrier or a small cross-section here doesn't show that the real capture is slow."}, "known_error": "A random sample, of 69 levels of 25 defects, was repeated in HSE06 in a cell about twice as large, at one k-point. In gaps over 2 eV the levels moved by 0.3% of the gap on average, the relaxation energies by 1.5% of their mean and the barriers by 5% of theirs. In narrower gaps those were 1.3%, 7% and 27%, the last mostly in a few cases. Cross-sections typically moved under twofold, but at worst by over 10⁵ (in Ge). By the later, fuller set of those repeats, about one in nine distances between the minima, and one in seven Huang–Rhys factors, moved by 10% or more. Searching 26 crossings in all coordinates changed their barriers by about 20% of their mean, and lowered 5 by over 0.1 eV. In a small cell, VASP's HSE06 repeated 172 sums of the two relaxation energies to 0.3% of their mean in the wider gaps, and to 0.5% in the narrower. In one more it ended in another electronic state, and was 55% higher. A barrier that rests on an extended curve is rough. Searching 61 defects again, with three times the random moves, found a lower state at 7 of their 183 stable charges (4%).", "definitions": "Q is the mass-weighted distance along the straight line from the higher charge's minimum (x = 0) to the lower's (x = 1). A charge's relaxation energy is its energy at the other's structure above its own minimum. Its phonon energy is from the cell's curvature along Q about that minimum, and its Huang–Rhys factor counts the phonons in its relaxation. A barrier on the curves is the least classical energy at which the two states meet, with the carrier at its band's edge. Tunnelling or a crossing off the line can make a real activation energy far lower, and a repulsive centre's field adds to it. Marcus's is (released − λ)²/4λ, for the mean relaxation energy λ, where the two are within twofold. A capture is inverted if it releases more than the final charge's relaxation energy. Light's energies are vertical ones, between the level and that band's edge. They're given where they lie in the gap and both charges keep the carrier on the defect, and don't show that it glows. A width is at half height, for a Gaussian. It takes one vibration along the line for all those in the cell, and so is narrower than they would give wherever soft and stiff ones both take part. A cross-section is for direct capture by many phonons alone, into one final structure, and is the coefficient over √(3kT/m), with the density-of-states mass. It leaves out capture through excited or hydrogen-like states, other vibrations, Auger capture and light, so a real one can be far larger. The carrier is taken to be in its band, though many oxides trap holes by themselves. A host's atom between the sites, with an empty site beside it, has sometimes just swung aside by about 1 Å, with its bonds whole. A small v is a vacancy.", "notes_with_values_in_HSE06_unless_they_name_another_method": ["Some of these results are doubtful; see the notes after them."], "band_gap_eV": {"HSE06": 5.77, "DD-r²SCAN": 6.95, "HISS": 6.62, "r²SCAN": 4.99}, "level_above_valence_band_eV": {"HSE06": 2.3, "DD-r²SCAN": 2.48, "HISS": 2.57, "r²SCAN": 1.47}, "distance_between_the_minima_u½Å": {"HSE06": 4.41, "DD-r²SCAN": 4.36, "HISS": 4.42, "r²SCAN": 4.32}, "longest_move_of_an_atom_Å": {"HSE06": 0.86, "DD-r²SCAN": 0.85, "HISS": 0.87, "r²SCAN": 0.85}, "part_of_each_relaxation_energy_from_ions_beyond_the_cell_eV": 0.21, "states": [{"charge": -2, "net_spin_μB": 0, "structure_in_HSE06": "One Mg lies on a 4-fold site of Si, with 4 N at 1.92 to 2.05 Å. One Mg lies on a 4-fold site of Si, with 4 N at 1.93 to 2.04 Å. Those two atoms are 3.03 Å apart. Of the host's other atoms, these have drawn together: N–N from 2.91 to 1.55 Å.", "relaxation_energy_eV": {"HSE06": 1.87, "DD-r²SCAN": 1.89, "HISS": 2.21, "r²SCAN": 1.08}, "phonon_energy_meV": {"HSE06": 91, "DD-r²SCAN": 88, "HISS": 96, "r²SCAN": 81}, "Huang_Rhys_factor": {"HSE06": 20.0, "DD-r²SCAN": 21.0, "HISS": 22.0, "r²SCAN": 12.0}}, {"charge": -3, "net_spin_μB": 1, "structure_in_HSE06": "One Mg lies on a 4-fold site of Si, with 4 N at 1.93 to 1.95 Å. One Mg lies on a 4-fold site of Si, with 4 N at 1.93 to 1.96 Å. Those two atoms are 3.15 Å apart.", "relaxation_energy_eV": {"HSE06": 3.72, "DD-r²SCAN": 4.11, "HISS": 4.3, "r²SCAN": 3.64}, "phonon_energy_meV": {"HSE06": 35, "DD-r²SCAN": 37, "HISS": 38, "r²SCAN": 35}, "Huang_Rhys_factor": {"HSE06": 100.0, "DD-r²SCAN": 110.0, "HISS": 110.0, "r²SCAN": 100.0}}], "electron_capture": {"reaction": "Mg_Si–Mg_Si(-2) + e⁻ → Mg_Si–Mg_Si(-3)", "centre": "repulsive", "energy_released_eV": {"HSE06": 3.46, "DD-r²SCAN": 4.47, "HISS": 4.06, "r²SCAN": 3.52}, "barrier_on_the_curves_eV": {"HSE06": 0.01, "DD-r²SCAN": 0.03, "HISS": 0.01, "r²SCAN": 0.0}, "Marcus's_barrier_eV": {"HSE06": 0.04, "HISS": 0.05}, "emitted_light_eV": {"DD-r²SCAN": 0.36}, "absorbed_light_that_frees_the_carrier_eV": {"HSE06": 5.33, "DD-r²SCAN": 6.36, "HISS": 6.27, "r²SCAN": 4.6}, "no_cross_section": "No usable electron–phonon coupling was obtained."}, "hole_capture": {"reaction": "Mg_Si–Mg_Si(-3) + h⁺ → Mg_Si–Mg_Si(-2)", "centre": "attractive", "energy_released_eV": {"HSE06": 2.3, "DD-r²SCAN": 2.48, "HISS": 2.57, "r²SCAN": 1.47}, "barrier_on_the_curves_eV": {"HSE06": "not found, as the level stops moving", "DD-r²SCAN": "not found, as the level stops moving", "r²SCAN": "not found, as the level stops moving"}, "Marcus's_barrier_eV": {"HSE06": 0.02, "HISS": 0.04}, "emitted_light_eV": {"HSE06": 0.43, "DD-r²SCAN": 0.59, "HISS": 0.36, "r²SCAN": 0.39}, "absorbed_light_that_frees_the_carrier_eV": {"DD-r²SCAN": 6.59}, "doubts_on_the_cross_section": "An attractive centre often captures much faster through its hydrogen-like states.", "direct_multiphonon_cross_section_at_300_K_cm²": {"HISS": 4e-14}, "in_HSE06": {"coupling_eV_per_u½Å": 0.018, "coupling_taken_at": "Mg_Si–Mg_Si(-2)", "Sommerfeld_factor_at_300_K": 62.0}}, "agreement_between_methods": {"the_level_lies": {"in the gap's lower half": "HSE06, DD-r²SCAN, HISS and r²SCAN"}, "the_electron's_capture_is": {"not inverted": "HSE06, HISS and r²SCAN", "inverted": "DD-r²SCAN"}, "the_hole's_capture_is": {"inverted": "HSE06, DD-r²SCAN, HISS and r²SCAN"}, "range_of_λ_among_the_hybrids_as_percent_of_its_mean": 15}, "atoms_in_HSE06": {"orbital_that_takes_the_carrier": "By Löwdin's projections at x = 0.5 and one k-point, which can make like atoms differ, it has 54% on N7 (mostly p) and 27% on N8 (mostly p), and 4% on the half of the atoms that is furthest from the defect.", "bonds_and_near_distances_that_change_most_Å_from_-2_to_-3": ["N7–N8 1.547 → 2.896", "Si1–N8 1.941 → 1.756", "Si2–N8 1.925 → 1.755", "Si4–N8 1.846 → 1.729", "N7–Mg1 2.050 → 1.946", "N7–Mg2 2.043 → 1.941"], "columns": "atom | place at x = 0, in Å from the defect's middle | move to x = 1, in Å | moments at x = 0 and 1, in μB | Bader charges likewise", "nearest_atoms": ["Mg1 | -0.53 1.42 0.01 | -0.06 0.02 -0.02 | 0.00 0.02 | 1.69 1.69", "Mg2 | 0.53 -1.42 -0.01 | 0.01 -0.09 0.00 | 0.00 0.02 | 1.70 1.70", "N1 | -0.62 2.47 1.62 | 0.09 -0.05 0.04 | 0.00 0.01 | -2.38 -2.39", "N2 | -0.31 -2.05 1.61 | -0.01 0.07 0.05 | 0.00 0.00 | -2.38 -2.39", "N3 | -0.50 2.40 -1.65 | -0.03 0.02 -0.03 | 0.00 0.01 | -2.39 -2.39", "N4 | -0.31 -1.97 -1.66 | 0.00 -0.01 -0.02 | 0.00 0.00 | -2.39 -2.39", "N5 | -2.02 0.16 -0.02 | -0.05 0.02 0.01 | 0.00 0.00 | -2.39 -2.39", "N6 | 2.34 -2.19 -0.02 | 0.01 -0.06 0.01 | 0.00 0.00 | -2.38 -2.38", "N7 | 1.02 0.37 0.85 | 0.02 0.00 -0.86 | 0.00 0.70 | -1.52 -1.70", "Si1 | -0.62 1.41 2.85 | 0.06 -0.06 0.06 | 0.00 0.00 | 3.15 3.19", "Si2 | 0.62 -1.54 2.84 | -0.02 0.09 0.07 | 0.00 0.00 | 3.15 3.19", "N8 | 0.92 0.31 2.39 | -0.08 -0.02 0.48 | 0.00 0.04 | -1.68 -2.37", "Si3 | 2.51 1.01 0.16 | 0.04 0.03 -0.17 | 0.00 0.07 | 3.16 3.18", "N9 | 0.81 0.28 -2.84 | 0.02 0.01 -0.06 | 0.00 0.04 | -2.40 -2.37", "N10 | 3.21 0.51 -1.37 | 0.14 0.07 -0.12 | 0.00 0.02 | -2.38 -2.39", "Si4 | 2.55 1.03 2.87 | -0.12 -0.06 0.01 | 0.00 0.01 | 3.16 3.18"]}, "curves_in_HSE06": {"columns": "x | Q in u½Å | the cell's energy in eV above its own minimum, of Mg_Si–Mg_Si(-2) | of Mg_Si–Mg_Si(-3). Brackets mark a point that the curve leaves out, as one charge's electrons are changing their state there or before it, and a dash one that wasn't obtained.", "points": ["-0.28 | -1.25 | 2.677 | (6.766)", "-0.23 | -1.00 | 1.459 | (5.601)", "-0.16 | -0.72 | 0.627 | 4.748", "-0.12 | -0.54 | 0.311 | 4.364", "0.00 | 0.00 | 0.000 | 3.515", "0.12 | 0.55 | 0.172 | 2.616", "0.25 | 1.10 | 0.515 | 1.769", "0.38 | 1.66 | 0.879 | 1.133", "0.50 | 2.21 | 1.190 | 0.688", "0.62 | 2.76 | 1.412 | 0.379", "0.75 | 3.31 | 1.542 | 0.169", "0.88 | 3.86 | 1.613 | 0.043", "1.00 | 4.41 | 1.662 | 0.000", "1.23 | 5.41 | 1.797 | 0.153", "1.44 | 6.38 | 2.095 | 0.619", "1.66 | 7.31 | (2.591) | 1.415", "1.87 | 8.28 | (3.311) | 2.610"]}, "host_crystal": {"primitive_cell_Å": ["0.0000 0.0000 -2.9061", "3.8027 -6.5865 0.0000", "-7.6055 0.0000 0.0000"], "supercell_matrix": [[0, 2, 1], [0, 1, -1], [-4, -1, 0]], "nearest_image_Å": 13.2, "means_over_directions_in_r²SCAN": {"optical_permittivity": 4.02, "static_permittivity": 7.75, "mean_longitudinal_optical_phonon_meV": 130}, "masses_of_one_band_and_valley_in_HSE06": {"electron": {"density_of_states": 0.71, "harmonic_mean": 0.47}, "hole": {"density_of_states": 1.0, "harmonic_mean": 0.96}}}, "notes_on_the_results": {"notes_with_values_in_HSE06_unless_they_name_another_method": ["At the other charge's structure Mg_Si–Mg_Si(-2) has a lower electronic state than the one whose values are given: by 0.62 eV in HSE06 (net spin 2 μB), 0.80 eV in DD-r²SCAN (net spin 2 μB), 0.74 eV in HISS (net spin 2 μB) and 0.54 eV in r²SCAN (net spin 2 μB).", "In the search for starts this pair at -3 lay above its separated parts at every Fermi level, so there it isn't bound, and would last only while they can't move.", "In HSE06, DD-r²SCAN and r²SCAN the level stops moving along the line before it reaches the valence band. An excited state, which an extended curve may follow, or other motions could still take it there, so this doesn't show that holes are captured slowly.", "In HSE06, DD-r²SCAN, HISS and r²SCAN an atom moves by over 0.6 Å, so one straight vibration describes the change only roughly.", "In DD-r²SCAN the carrier moves to other atoms on the way to the conduction band, and the curves follow it. Its first orbital might give a lower barrier."]}, "run_times": ["HSE06 relaxation and search for lower electronic states in our DFT code, 3 runs (168 atoms): 17 to 26 s each on one H100.", "HSE06 in our DFT code: both charges' relaxations, the points of both curves, and the searches for lower electronic states (168 atoms): 172 s on one H100.", "HSE06 relaxation of the perfect supercell, and band edges in the primitive cell, in our DFT code (168 atoms): 27 s on one H200.", "HSE06 electron–phonon couplings with the band edges in our DFT code (168 atoms): 54 s on one H100.", "DD-r²SCAN in our DFT code: both charges' relaxations, the points of both curves, and the searches for lower electronic states (168 atoms): 205 s on one H100.", "DD-r²SCAN relaxation of the perfect supercell, and band edges in the primitive cell, in our DFT code (168 atoms): 17 s on one H200.", "HISS in our DFT code: both charges' relaxations, the points of both curves, and the searches for lower electronic states (168 atoms): 307 s on one H100.", "HISS relaxation of the perfect supercell, and band edges in the primitive cell, in our DFT code (168 atoms): 37 s on one H200.", "r²SCAN in our DFT code: both charges' relaxations, the points of both curves, and the searches for lower electronic states (168 atoms): 773 s on 32 vCPUs (AMD EPYC 9755).", "r²SCAN relaxation of the perfect supercell, and band edges in the primitive cell, in our DFT code (168 atoms): 12 s on 32 vCPUs (AMD EPYC)."]}